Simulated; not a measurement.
{"formula": "NbPd5P", "space_group": "P4/mmm", "property": "orbital make-up of the electronic states", "method": {"name": "r²SCAN, with Löwdin's projections of the states", "program": "our DFT code", "known_error": "In our tests on 61 crystals, our DFT code and VASP agreed within 0.05 eV on a centre and 1 point on a share nine times in ten, but another choice of orbitals often changes a share by 10 to 60% of itself, and typically moves a centre by 0.1 eV, or by 0.3 for an early metal's d and 0.7 for a metal's p."}, "notes": ["Our DFT code projects the states on free atoms' orbitals, made orthogonal by Löwdin's method, and our own script averages over energy, so counts and shares are approximate.", "A shell's centre is the mean energy of the middle 80% of its filled states, over all its element's atoms, and its marks are the means around their 10% and 90% points. Its count includes its share of the bonds, so a formally empty shell has one too.", "Energies are from the Fermi level, and states are counted down to −12 eV, or −17 for Nb 4d and P 3p. A shell may have gaps between its marks, so its centre is a mean and needn't be a level. Weight in a distant band can pull a mark far out, and the centre too.", "Densities of states are of both spins, and are converged to about 5%, except beside narrow peaks and in dips. Those at the Fermi level are averaged over about 0.1 eV, so beside a steep edge they take in its tail.", "The rest of the states lies in shells that aren't named, such as most elements' outer s, or in no orbital, as between the atoms. Most metals' empty p shells aren't projected on, so their neighbours' counts and shares take in part of that weight."], "caution": "The crystal's structure or ground state is in some doubt; see the notes after the results.", "structure": {"cell": {"a": 3.951, "c": 6.854}, "sites": [["Nb", "1a", 0, 0, 0], ["Pd", "1c", 0.5, 0.5, 0], ["Pd", "4i", 0, 0.5, 0.2892], ["P", "1d", 0.5, 0.5, 0.5]], "relaxed_in": "r²SCAN", "starting_structure": "a calculated one from the Alexandria database"}, "values": {"filled_shells": {"Nb 4d": {"electrons_per_atom": 3.9, "centre_eV": -3.44, "lower_mark_eV": -5.8, "upper_mark_eV": -0.3}, "Pd 4d": {"electrons_per_atom": 9.1, "centre_eV": -4.0, "lower_mark_eV": -6.0, "upper_mark_eV": -2.2}, "P 3p": {"electrons_per_atom": 3.6, "centre_eV": -5.46, "lower_mark_eV": -7.3, "upper_mark_eV": -1.2}}, "states_at_the_fermi_level_per_eV_per_atom": 0.68, "mean_states_per_eV_per_atom_in_ranges_from_the_fermi_level": {"−1.5 to 0 eV": 0.32, "−0.3 to 0 eV": 0.53, "0 to 0.3 eV": 0.87, "0 to 1.5 eV": 0.85}, "shares_at_the_fermi_level_percent": {"Nb 4d": 42, "Pd 4d": 33, "P 3p": 10, "the rest": 15}, "states_at_the_fermi_level_per_eV_per_atom_of_its_element": {"Nb 4d": 2.03, "Pd 4d": 0.32, "P 3p": 0.46}}, "ground_state": {"method": "r²SCAN", "program": "our DFT code", "energy_above_hull_meV_per_atom": 75, "magnetic_order": "ferromagnetic", "kind_of_order_is_decided_in_this_method": false}, "notes_on_the_results": {"notes": ["Within 1.5 eV of the Fermi level the density of states, per eV and atom and averaged over about 0.1 eV, is highest (1.32) at +0.40 eV. It stays above half of that from −0.03 to +1.08 eV. Within 1.5 eV of the Fermi level it is lowest (0.14) at −0.85 eV.", "The remaining notes are on the crystal's structure and ground state.", "The magnetic order is undecided, since the lowest states are too close to rank with confidence. DFT often gives a metal weak moments that the real one lacks, so this one's may not be real."]}, "run_times": {"this_property": ["Our DFT code, r²SCAN single point with density of states, 3 runs (14 atoms, 1,445-point k-mesh for the density of states, spin-polarised): from 53 s (243 k-points) to 1.7 min (784 k-points) on 16 vCPUs (AMD EPYC), summing to 3.7 min."]}}